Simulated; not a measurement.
{"formula": "Na5MnZr2F15", "space_group": "Cmcm", "property": "band gap and magnetic moments under pressure", "method": {"name": "r²SCAN+U (U = 1.7 eV on Mn), from cells of slightly less and more volume with the shape and atoms relaxed, at 0 K", "program": "dft", "known_error": "In our tests of r²SCAN on nine mostly stiff crystals without moments, the gap's dE/d ln V was on average 1.0 eV from the measured one and its dE/dP 7 meV per GPa, though a soft crystal's error per GPa can be many times that, and those tests say nothing of a magnet's slopes."}, "notes": ["The remaining notes are on the crystal's structure and ground state.", "In our tests on five chlorides and bromides, the gap in r²SCAN with a U was up to 1.5 eV too narrow. We have tested no fluoride, whose gap may be several eV too narrow.", "r²SCAN+U can choose the wrong magnetic order, or give one to a crystal that really has none."], "structure": {"cell": {"a": 21.013, "b": 7.667, "c": 7.437}, "sites": [["Na", "4a", 0, 0, 0], ["Na", "8e", 0.2601, 0, 0], ["Na", "8g", 0.1231, 0.2542, 0.25], ["Mn", "4b", 0, 0.5, 0], ["Zr", "8g", 0.1355, 0.7823, 0.25], ["F", "4c", 0, 0.388, 0.25], ["F", "8g", 0.0724, 0.9938, 0.25], ["F", "8g", 0.1614, 0.5241, 0.25], ["F", "8g", 0.1951, 0.9919, 0.25], ["F", "16h", 0.0659, 0.2944, 0.5624], ["F", "16h", 0.1841, 0.2386, 0.5132]], "relaxed_in": "r²SCAN+U (U = 1.7 eV on Mn)", "starting_structure": "a measured one from the Crystallography Open Database"}, "values": {"gap_slope_with_pressure_meV_per_GPa": -21.8, "gap_slope_with_log_volume_eV": 1.12, "least_direct_gap_slope_with_log_volume_eV": 1.13, "log_moment_slope_with_log_volume": 0.01, "hydrostatic_bulk_modulus_GPa": 51.4}, "ground_state": {"method": "r²SCAN+U", "program": "dft", "energy_above_hull_meV_per_atom": 5, "band_gap_eV": 4.23, "magnetic_order": "antiferromagnetic"}, "notes_on_the_results": {"notes": ["With 2% less and more volume (steps of 0.02 in ln V), and the shape and atoms relaxed, in the same magnetic order, the pressure changes by +1.08 and −0.97 GPa, which is a bulk modulus of 51.4 GPa. Each 1% of volume changes a by 0.36%, b by 0.26% and c by 0.37%.", "The r²SCAN+U gap changes by −23 meV when squeezed and by +22 meV when stretched, so dE/d ln V is 1.12 eV and dE/dP is −21.8 meV per GPa.", "The least direct gap changes by −23 meV when squeezed and by +22 meV when stretched, so its dE/d ln V is 1.13 eV and its dE/dP is −22.0 meV per GPa.", "The integral of the spin density's size, which is 0.22 μB per atom, changes by −0.02% when squeezed and by +0.02% when stretched, so d ln m/d ln V is 0.01."]}, "run_times": {"this_property": ["r²SCAN+U relaxation in a fixed cell, 6 runs (46 atoms, 75 k-points, spin-polarised): from 69 s to 2.5 min (both of those: 4 steps) on 16 vCPUs, summing to 11 min.", "r²SCAN+U single point with band energies, 3 runs (46 atoms, 75 k-points, bands at 32 k-points, spin-polarised): 31 to 37 s each on 16 vCPUs (AMD EPYC), summing to 1.7 min.", "Together these used 3.4 vCPU-hours."]}}